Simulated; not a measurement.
{"formula": "ScAgGaSn", "space_group": "Pmmm", "property": "relaxed structure and formation energy", "method": {"name": "r²SCAN", "program": "dft", "known_error": "On alloys and other crystals with few anions or none in our tests, it missed measured formation enthalpies by 0.05 eV per atom and volumes by 1.5% on average. Its competing phases and elements may have used any of our builds. Put on one zero, their energies agreed within 0.13 meV per atom in nine of ten, but about one magnetic run in fifty ended in another state."}, "notes": ["A learned potential took the relaxation's first steps, and DFT finished it. No distortion of lower symmetry was looked for, except any that an order of spins or orbitals brings, so the crystal may be unstable against one.", "The values with spin–orbit coupling rest on a further run, with no atom moved. All the others leave it out.", "The hull is built from a list of measured and predicted phases of these elements, in the same method. Most of those were relaxed by a learned potential and then loosely by DFT, which in a few left the potential's cell as it was.", "In our tests the cohesive energies of 22 transition metals missed by 0.4 eV per atom on average, and a compound carries its elements' errors in proportion.", "The states at the Fermi level are averaged over about 0.1 eV.", "Our list of phases has no other structure of this formula, so none was compared.", "r²SCAN puts grey tin, the reference for Sn, about 0.1 eV per atom too far below white tin, the metal (against the real difference in Mehl et al., arXiv:2010.07168). So a metal's formation energy can be about 0.1 eV too high for each Sn atom, as our fit to measured intermetallics also finds, with a wide scatter. That changes its energy above the hull only where elemental Sn is a competing phase."], "values": {"formation_energy_eV_per_atom": -0.374, "energy_above_hull_meV_per_atom": 48, "cohesive_energy_eV_per_atom": 3.62, "band_gap_eV": 0.0, "states_at_fermi_level_per_eV_per_atom": 0.33, "unenhanced_sommerfeld_coefficient_mJ_per_K2_per_mol_of_atoms": 0.78, "density_g_per_cm3": 7.29, "volume_Å3_per_atom": 19.43, "magnetic_order": "none", "formation_energy_with_spin_orbit_eV_per_atom": -0.373, "band_gap_with_spin_orbit_eV": 0.0, "states_at_fermi_level_with_spin_orbit_per_eV_per_atom": 0.33, "dimensions_of_bonding": 3, "is_polar": false, "nearest_neighbours_Å": {"Ag–Sn": 3.0, "Sc–Ga": 3.0}, "neighbours": {"Sc": "4 Ga at 3.00 Å, 4 Sn at 3.00 Å and 4 Ag at 3.05 Å [cuboctahedron]", "Ag": "4 Sn at 3.00 Å, 4 Ga at 3.00 Å and 4 Sc at 3.05 Å [cuboctahedron]", "Ga": "4 Sc at 3.00 Å, 4 Ag at 3.00 Å and 4 Sn at 3.05 Å [cuboctahedron]", "Sn": "4 Ag at 3.00 Å, 4 Sc at 3.00 Å and 4 Ga at 3.05 Å [cuboctahedron]"}, "lowest_mixture_of_other_formulas": [{"formula": "ScGa2", "space_group": "Imma", "share_of_atoms": 0.375, "formation_energy_eV_per_atom": -0.624, "structure_is_from": "the Materials Project"}, {"formula": "ScAgSn", "space_group": "P6_3mc", "share_of_atoms": 0.375, "formation_energy_eV_per_atom": -0.499, "structure_is_by_analogy": true}, {"formula": "Ag", "share_of_atoms": 0.125}, {"formula": "Sn", "share_of_atoms": 0.125}], "energy_above_that_mixture_meV_per_atom": 48}, "structure": {"cell": {"a": 4.164, "b": 4.32, "c": 4.32}, "sites": [["Sc", "1a", 0, 0, 0], ["Ag", "1g", 0, 0.5, 0.5], ["Ga", "1d", 0.5, 0, 0.5], ["Sn", "1f", 0.5, 0.5, 0]], "relaxed_in": "r²SCAN", "before_relaxation": {"source": "a calculated one from the Alexandria database", "space_group": "Pmmm", "cell": {"a": 4.2, "b": 4.341, "c": 4.355}, "sites": [["Sc", "1a", 0, 0, 0], ["Ag", "1g", 0, 0.5, 0.5], ["Ga", "1d", 0.5, 0, 0.5], ["Sn", "1f", 0.5, 0.5, 0]]}}, "notes_on_the_results": {"notes": ["The formation energy is relative to hcp Sc (ferromagnetic in r²SCAN, unlike the real metal; the moments lower that metal by about 40 meV per Sc atom), fcc Ag, α-Ga and grey Sn.", "The ScAgSn in the mixture lies 9 meV per atom below a measured form, which is in space group Ima2 (COD 4307155).", "No lower state came from starting with parallel or opposed spins."]}, "run_times": {"relaxation_and_ground_state": ["The learned potential PET-MAD, first guess at the structure, which DFT may not use (4 atoms): 11 s on 4 vCPUs (AMD EPYC).", "r²SCAN single point, 10 runs: from 6 s (4 atoms, 384 k-points, light settings) to 17 s (8 atoms, 192 k-points, spin-polarised, light settings) on 4 vCPUs (AMD EPYC), summing to 1.8 min.", "r²SCAN relaxation (4 atoms, 490 k-points, 5 steps): 15 s on 4 vCPUs (AMD EPYC).", "r²SCAN relaxation (4 atoms, 2,662 k-points, 5 steps): 15 s on 16 vCPUs (AMD EPYC).", "r²SCAN single point with band energies (4 atoms, 588 k-points, bands at 452 k-points): 15 s on 4 vCPUs (AMD EPYC).", "r²SCAN single point with density of states (4 atoms, 2,000 k-points): 28 s on 4 vCPUs (AMD EPYC).", "r²SCAN+SOC single point with density of states (4 atoms, 2,000 k-points): 24 s on 16 vCPUs (AMD EPYC).", "Together these used 22 vCPU-minutes."]}}